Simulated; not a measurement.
{"formula": "LiLa4RhO8", "space_group": "Cmmm", "property": "refractive index and optical absorption", "method": {"name": "r²SCAN by independent particles, moved to HSE06's gap, without excitons, local fields, phonons or spin–orbit coupling", "program": "dft", "known_error": "We have no test on magnets, and in our tests on 54 other crystals with direct gaps over 1.2 eV, it missed the refractive index measured below the gap by 3% on average."}, "notes": ["The onsets share the error of HSE06's gap. In our one test on a magnet of a 4d or 5d metal HSE06's gap was about 2 eV wider than the measured one, and in 44 magnetic insulators of 3d metals it missed by 0.7 eV on average.", "The remaining notes are on the crystal's structure and ground state.", "r²SCAN can choose the wrong magnetic order, or give one to a crystal that really has none."], "caution": "Some of these results are doubtful; see the notes after them.", "structure": {"cell": {"a": 5.746, "b": 12.536, "c": 5.697}, "sites": [["Li", "2a", 0, 0, 0], ["La", "4i", 0, 0.3517, 0], ["La", "4j", 0, 0.1503, 0.5], ["Rh", "2c", 0.5, 0, 0.5], ["O", "8m", 0.25, 0.25, 0.2477], ["O", "8o", 0.2548, 0, 0.2592]], "relaxed_in": "r²SCAN", "starting_structure": "a calculated one, made by putting other elements into a structure from the Materials Project or the Crystallography Open Database and relaxing it with the learned potential PET-OMat"}, "values": {"refractive_index_at_long_wavelengths": 2.17, "electronic_permittivity": 4.7, "refractive_index_at_589_nm": 2.26, "refractive_index_at_589_nm_by_polarisation": {"along a": 2.31, "along b": 2.1, "along c": 2.36}, "birefringence_at_long_wavelengths": 0.206, "birefringence_at_589_nm": 0.256, "abbe_number": null, "onset_of_direct_absorption_at_1_per_μm_eV": 1.86, "onset_above_band_gap_eV": 0.02, "onset_of_direct_absorption_at_10_per_μm_eV": 2.74, "direct_absorption_at_589_nm_per_μm": 0.017, "efficiency_of_an_ideal_solar_cell_0.5_μm_thick_by_direct_absorption_percent": 10.2}, "ground_state": {"method": "r²SCAN", "program": "dft", "energy_above_hull_meV_per_atom": 17, "magnetic_order": "antiferromagnetic"}, "notes_on_the_results": {"notes": ["Every transition is moved up by 1.32 eV, which makes the least direct gap 1.86 eV, as in HSE06. The band gap in HSE06 is 1.84 eV, and without phonons nothing is absorbed between the two.", "The transition across r²SCAN's least direct gap is forbidden or nearly so: its Kane energy 2|p|²/m is under 0.01 eV. No transition at that point up to 3.0 eV higher has a mean Kane energy of 1 eV.", "Some polarisation reaches 1 per μm at 1.86 eV, but from 1.98 to 2.68 eV none does, and only at 2.77 eV do they all. By axis, it is first reached at 1.87 eV along a, 2.77 eV along b and 1.86 eV along c. In between, the strongest absorption falls back to 0.00 per μm, at 2.30 eV.", "Up to 9 eV, the mean ε₂, smoothed by 0.1 eV, has peaks of 1.5 at 2.8 eV, 2.5 at 3.7 eV and 5.3 at 7.5 eV.", "Light of 589 nm lies above the direct gap, so the index there is the real part of a complex one, which we haven't tested and which can change fast with the wavelength. The mean index rises by 0.0760 from 656 to 486 nm, for an Abbe number of 16.6, which doesn't count, since the crystal absorbs at or near those wavelengths.", "Sunlight (AM1.5G) offers 18.6 mA/cm² above the band gap of 1.84 eV, of which a film 500 nm thick on a mirror, with no reflection at its front, absorbs 7.3. With only the radiative loss of a perfect absorber with that gap, a film's efficiency would be 10.2%. That is as uncertain as the absorption near the edge.", "The shift exceeds the gap that it corrects, so the strength of the absorption near the edge is uncertain. Where that absorption is strong, the index is uncertain too, even at long wavelengths. In a magnet one shift for all transitions is crude, and those within an ion's own shell, which colour many such crystals, are missing. r²SCAN misplaces the f levels of La, so the transitions from or to them are unreliable.", "A weaker band lies below the main absorption, and the onset at 1 per μm may be either's.", "HSE06 can hold up moments and open a false gap in a compound of a 4d or 5d metal that is really a metal, as many ruthenates and molybdates are.", "The remaining notes are on the crystal's structure and ground state.", "The crystal lies 17 meV per atom above another structure of this formula, one built by analogy with a form of LiLa₄NiO₈, in space group Cmmm too but with its atoms arranged differently.", "Without a U, the gap in r²SCAN of a compound with moments on an open d shell can be several times too narrow.", "The ground state leaves out spin–orbit coupling, which is strong on Rh, and can change or remove the moments, and with them the order and any gap."]}, "run_times": {"this_property": ["HSE06 single point with band energies (28 atoms, 18 k-points, bands at 7 k-points, spin-polarised): 3.1 min on 16 vCPUs (AMD EPYC).", "r²SCAN single point with independent-particle optics (28 atoms, 128 k-points, 305 bands, k·p interpolation between the k-points, spin-polarised): 3.6 min on 16 vCPUs (Intel Xeon).", "r²SCAN single point with independent-particle optics (28 atoms, 128 k-points, 1 k-point for the optics, 143 empty bands, spin-polarised): 2.0 min on 16 vCPUs (Intel Xeon).", "Together these used 2.3 vCPU-hours."]}}